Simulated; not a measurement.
{"formula": "AgBiO2", "space_group": "P2_1/m", "property": "orbital make-up of the electronic states", "method": {"name": "r²SCAN+rVV10, with Löwdin's projections of the states", "program": "our DFT code", "known_error": "In our tests on 61 crystals, our DFT code and VASP agreed within 0.05 eV on a centre and 1 point on a share nine times in ten, but another choice of orbitals often changes a share by 10 to 60% of itself, and typically moves a centre by 0.1 eV, or by 0.3 for an early metal's d and 0.7 for a metal's p."}, "notes": ["Our DFT code projects the states on free atoms' orbitals, made orthogonal by Löwdin's method, and our own script averages over energy, so counts and shares are approximate.", "A shell's centre is the mean energy of the middle 80% of its filled states, over all its element's atoms, and its marks are the means around their 10% and 90% points. Its count includes its share of the bonds, so a formally empty shell has one too.", "What a shell has below the lowest energy that is counted, as in the 2s bands of N, O and F, is left out, so its count can be short.", "Energies are from the valence-band top, and states are counted down to −12 eV, or −17 for Bi 6s. A shell may have gaps between its marks, so its centre is a mean and needn't be a level. Weight in a distant band can pull a mark far out, and the centre too.", "The shares of the highest filled and the lowest empty state are means over any states that are degenerate with them. Those within 0.3 eV can differ, since a flatter band nearby can outweigh that state.", "The rest of the states lies in shells that aren't named, such as most elements' outer s, or in no orbital, as between the atoms. Most metals' empty p shells aren't projected on, so their neighbours' counts and shares take in part of that weight.", "These states are calculated without spin–orbit coupling, which would split Bi 6p.", "The remaining notes are on the crystal's structure and ground state.", "r²SCAN+rVV10 puts Cu's and Ag's filled d levels too high, so such a compound's gap is typically 0.8 to 1.5 eV too narrow, and can close.", "With spin–orbit coupling a gap in r²SCAN+rVV10 is usually too narrow, so it needn't be nearer the real one than the gap without."], "caution": "The crystal's structure or ground state is in some doubt; see the notes after the results.", "structure": {"cell": {"a": 5.816, "b": 3.49, "c": 6.735, "beta": 101.22}, "sites": [["Ag", "2e", 0.1952, 0.25, 0.092], ["Bi", "2e", 0.7326, 0.25, 0.3838], ["O", "2e", 0.0933, 0.25, 0.3735], ["O", "2e", 0.3113, 0.25, 0.8201]], "relaxed_in": "r²SCAN+rVV10", "starting_structure": "a calculated one from the Alexandria database"}, "values": {"filled_shells": {"Ag 4d": {"electrons_per_atom": 9.7, "centre_eV": -2.78, "lower_mark_eV": -4.3, "upper_mark_eV": -1.1}, "Bi 6s": {"electrons_per_atom": 1.7, "centre_eV": -8.72, "lower_mark_eV": -10.3, "upper_mark_eV": -1.5}, "Bi 6p": {"electrons_per_atom": 1.5, "centre_eV": -3.84, "lower_mark_eV": -5.7, "upper_mark_eV": -1.1}, "O 2p": {"electrons_per_atom": 5.0, "centre_eV": -3.0, "lower_mark_eV": -6.0, "upper_mark_eV": -0.8}}, "shares_within_0.3_eV_of_the_valence_band_top_percent": {"O 2p": 45, "Ag 4d": 37, "Bi 6s": 5, "Bi 6p": 3, "the rest": 10}, "shares_within_0.3_eV_of_the_conduction_band_bottom_percent": {"Bi 6p": 57, "O 2p": 13, "Ag 4d": 4, "Bi 6s": 3, "the rest": 23}, "shares_of_the_highest_filled_state_percent": {"O 2p": 50, "Ag 4d": 37, "the rest": 13}, "shares_of_the_lowest_empty_state_percent": {"Bi 6p": 64, "O 2p": 8, "Ag 4d": 3, "Bi 6s": 3, "the rest": 22}}, "ground_state": {"method": "r²SCAN+rVV10", "program": "our DFT code", "energy_above_hull_meV_per_atom": 48, "magnetic_order": "none"}, "notes_on_the_results": {"notes": ["The remaining notes are on the crystal's structure and ground state.", "Another structure of this formula, one from the Materials Project in space group P2_1/m too but with its atoms arranged differently, lies 22 meV per atom below the crystal."]}, "run_times": {"this_property": ["Our DFT code, r²SCAN+rVV10 single point with density of states (8 atoms, 140 k-points, 1,440-point k-mesh for the density of states): 19 s on 16 vCPUs (AMD EPYC)."]}}